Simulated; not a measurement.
{"formula": "Na5ReO6", "space_group": "C2/m", "property": "lattice thermal conductivity", "of": {"temperature_K": 300}, "method": {"name": "the phonons' Boltzmann equation with three-phonon, four-phonon and isotope scattering, and wave-like tunnelling between branches, on forces from r²SCAN", "program": "The DFT code, phono3py 4.13 and FourPhonon 1.3, with our own scripts for the force constants", "known_error": "In our test of r²SCAN near 300 K on 7 crystals with such strongly damped phonons, it was typically a factor of 1.4 from the measured value, and mostly too low."}, "notes": ["The crystal is taken as perfectly ordered, and any mixing of its elements on one kind of site, as in a solid solution, would usually lower the conductivity, and greatly if their masses differ widely.", "The conductivity is a mean over directions, for the perfect lattice as it is at 0 K, whether or not that survives to this temperature.", "The force constants were fitted to the forces in 118 randomly displaced supercells, with Born charges found by perturbation theory with r²SCAN.", "The strongest bonds set the cubic forces' share, which says little of a loosely held atom.", "The carriers' medians are weighted by the heat that each mode carries, and that of the free path needn't be the product of the other two. These medians follow whichever modes still carry the heat, so more scattering can raise them.", "Branches are counted from the lowest at each wavevector.", "The phonons' mesh has 810 wavevectors, and a listed mode's share of the heat is that of all its equivalent wavevectors together. The modes nearest Γ also stand for the longer waves that the mesh misses, so their shares, and those of the lowest frequencies, depend on the mesh. The four-phonon rates are sampled at random, so the lifetime and share of a mode that is scattered mostly that way can be far off.", "Tunnelling between branches is in the conductivity, and is left out of the shares of the heat and of the medians.", "An element's sites are numbered in the order in which the structure lists them.", "Wavevectors q are in the reciprocal axes of the conventional cell. After ≡ comes the shortest equivalent one.", "The values leave out spin–orbit coupling.", "The remaining notes are on the crystal's structure and ground state.", "The gap in r²SCAN is typically 20 to 30% too narrow, by our tests."], "caution": "Some of these results are doubtful; see the notes after them.", "structure": {"cell": {"a": 5.639, "b": 9.668, "c": 5.564, "beta": 110.62}, "sites": [["Na", "2a", 0, 0, 0], ["Na", "4g", 0, 0.3271, 0], ["Na", "4h", 0, 0.1662, 0.5], ["Re", "2d", 0, 0.5, 0.5], ["O", "4i", 0.2968, 0, 0.7045], ["O", "8j", 0.2088, 0.3613, 0.7136]], "relaxed_in": "r²SCAN", "starting_structure": "a calculated one from the Materials Project"}, "values": {"conductivity_W_per_m_K": 2.9, "conductivity_by_axis_W_per_m_K": {"a": 3.3, "b": 2.6, "c": 2.9}, "isotopically_pure_conductivity_W_per_m_K": 2.9, "conductivity_in_100_nm_grains_W_per_m_K": 2.3, "conductivity_by_axis_within_one_100_nm_grain_W_per_m_K": {"a": 2.5, "b": 2.1, "c": 2.3}, "frequency_below_which_heat_is_carried_in_100_nm_grains_cm-1": {"50%": 81, "90%": 297}, "percent_of_heat_by_the_lowest_three_branches_in_100_nm_grains": 62, "lattice_thermal_diffusivity_mm2_per_s": 1.1, "isochoric_heat_capacity_MJ_per_m3_K": 2.79, "heat_carriers": {"median_free_path_nm": 13, "median_speed_km_per_s": 2.8, "median_lifetime_ps": 4.9, "percent_of_heat_capacity_that_carries_half_the_heat": 0.95}, "frequency_below_which_heat_is_carried_cm-1": {"50%": 67, "90%": 252}, "percent_of_heat_by_frequency_cm-1": {"0 to 50": 36, "50 to 100": 35, "100 to 150": 7, "150 to 200": 7, "200 to 250": 4, "250 to 300": 2, "300 to 350": 1, "350 to 400": 0, "400 to 450": 1, "over 450": 5}, "percent_of_heat_by_branch": {"1": 13, "2": 30, "3": 27, "4": 7, "5": 2, "6": 2, "7 to 36": 19}, "modes_that_carry_the_most_heat": [{"branch": 3, "at": "q = (0, 1/5, 0)", "equivalent_wavevectors": 2, "frequency_cm-1": 37, "speed_km_per_s": 5.2, "lifetime_ps": 25, "percent_of_heat": 3.5}, {"branch": 3, "at": "q = (1/9, 0, 0)", "equivalent_wavevectors": 2, "frequency_cm-1": 39, "speed_km_per_s": 5.4, "lifetime_ps": 22, "percent_of_heat": 3.2}, {"branch": 3, "at": "q = (0, 0, 1/9)", "equivalent_wavevectors": 2, "frequency_cm-1": 38, "speed_km_per_s": 5.2, "lifetime_ps": 22, "percent_of_heat": 2.9}, {"branch": 1, "at": "q = (1/9, 0, −1/9)", "equivalent_wavevectors": 2, "frequency_cm-1": 24, "speed_km_per_s": 3.1, "lifetime_ps": 55, "percent_of_heat": 2.7}, {"branch": 3, "at": "q = (1/9, 1/5, −1/9)", "equivalent_wavevectors": 4, "frequency_cm-1": 53, "speed_km_per_s": 4.7, "lifetime_ps": 13, "percent_of_heat": 2.5}, {"branch": 2, "at": "q = (1/9, 0, −1/9)", "equivalent_wavevectors": 2, "frequency_cm-1": 27, "speed_km_per_s": 3.3, "lifetime_ps": 44, "percent_of_heat": 2.4}, {"branch": 2, "at": "q = (1/9, 1/5, 0)", "equivalent_wavevectors": 4, "frequency_cm-1": 33, "speed_km_per_s": 3.3, "lifetime_ps": 22, "percent_of_heat": 2.0}, {"branch": 2, "at": "q = (0, 1/5, 1/9)", "equivalent_wavevectors": 4, "frequency_cm-1": 35, "speed_km_per_s": 3.4, "lifetime_ps": 18, "percent_of_heat": 1.8}], "heat_capacity_weighted_anharmonic_linewidth_percent_of_frequency": 4.3, "that_linewidth_without_four_phonon_scattering_percent": 2.3, "cubic_forces_at_classical_thermal_displacements_percent_of_harmonic": 21, "four_phonon_percent_of_heat_carrying_phonons_scattering": 20, "tunnelling_percent_of_conductivity": 11}, "ground_state": {"method": "r²SCAN", "program": "dft", "energy_above_hull_meV_per_atom": 0, "magnetic_order": "none"}, "notes_on_the_results": {"notes": ["The conductivity would be 35% higher without four-phonon scattering, and unchanged in the relaxation-time approximation.", "Our own correction for the longest sound waves, which phono3py's mesh samples poorly, gives 12% of the conductivity.", "The grains' walls are taken to scatter every phonon. The conductivity in grains includes 0.32 W/(m K) of tunnelling, which was calculated again with the walls' scattering added to the modes' widths. The values by axis within one grain include tunnelling.", "Tunnelling isn't calculated again for the mean values without four-phonon scattering and with one isotope of each element, but is held at 0.32 W/(m K).", "By the fitted force constants, the lowest optical mode at Γ is 65 cm⁻¹, with 90% of its kinetic energy on Na (85% on Na1); and the lowest mode of the waves that double the cell, at the zone-boundary point q = (1, 0, 0) ≡ (0, 1, 0), is 59 cm⁻¹, with 71% of its kinetic energy on Na (59% on Na1 and 10% on Na2) and 20% on Re. A mode can be low because its atoms are heavy, so these shares needn't show which atom is held most loosely.", "At 300 K its phonons are strongly damped. Heat then also shifts their frequencies, which is left out, and can change the value by a third or more.", "A separate calculation of its harmonic spectrum, by frozen waves, found no imaginary mode at its own wavevectors."]}, "run_times": {"this_property": ["Drawing of randomly displaced supercells: 2 s on 4 vCPUs (AMD EPYC).", "r²SCAN single point, 80 runs: from 9 s (36 atoms, 2×2×2 k-mesh) to 21 s (48 atoms, 9 k-points) on 4 vCPUs (AMD EPYC), summing to 19 min.", "r²SCAN single point, 42 runs: from 7 s (48 atoms, 12 k-points) to 14 s (60 atoms, 2×2×2 k-mesh) on 16 vCPUs (AMD EPYC), summing to 6.3 min.", "r²SCAN DFPT permittivity and Born charges with their ground state (12 atoms, 5×5×5 k-mesh, further k-points of its own for the field's response): 13 s on 16 vCPUs (AMD EPYC).", "phono3py and FourPhonon, phonon Boltzmann transport with three-phonon scattering and randomly sampled four-phonon processes, after a fit of force constants to given forces (12 atoms, 810 three-phonon q-points): 7.3 min on 16 vCPUs (AMD EPYC).", "Together these used 5.0 vCPU-hours."]}}